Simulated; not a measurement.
{"film": "amorphous In–Zn oxide (In:Zn = 1:5)", "defect": "one H in an oxygen vacancy", "method": "Plane-wave PAW DFT in VASP 6.6.1, with the potentials In_d, Ga_d_GW, Zn, O and H, at 450 eV, in a periodic amorphous cell of about 72 metal atoms, made self-consistent at the one k-point (¼, ¼, ¼). Each run begins with a rough one in PBEsol, which in a charged cell gives a BRMIX warning, as it starts from neutral atoms. Every run is a single point at a structure that r²SCAN relaxed in our DFT code, in a cell that a learned potential had quenched. A defect's structure is a minimum from a search about one site. It needn't be the lowest there, nor its charge the stable one. The cell has one defect for about 100 O, and a uniform background cancels any charge. Its O are matched to the perfect film's by the least movement, which also names any vacant site, and a distance from the defect is from the nearest of that site and its H. r²SCAN and LAK are meta-GGAs, and HSE06 is a screened hybrid. A quadrupole coupling, as NMR sees it, is C_Q = eQV_zz/h, where V_zz is the largest principal value in size of the electric field gradient at the nucleus, with the atoms at rest and no spin. η is that tensor's asymmetry, from 0 to 1, and near 1 the sign of C_Q means little. Q is 2.85783 for ²H, −25.58 for ¹⁷O, 772 for ¹¹⁵In, 107 for ⁷¹Ga and 122 for ⁶⁷Zn, in mb (Pyykkö, Mol. Phys. 116, 1328, 2018), the last good to 8%. The cores are frozen, so their polarisation is left out. The atoms described are any H, any hydroxyl's O, the nearest metal to any H on metal and, where electrons are trapped, the nearby metal or pair of metals whose spheres gain most s electrons in r²SCAN. Beside an H, those must also match the metals that hold the electrons in our DFT code. If that leaves no O or no metal, the most changed one is added, which is that within 4 Å whose 1s level the defect moves most, up or down. In, Ga and Zn count as bonded to O within 2.65, 2.35 and 2.5 Å, and to H within 2.45, 2.2 and 2.25, and H to O within 1.3.", "film's_making": "The film is modelled by 6 cubic, periodic and stoichiometric cells of 150 atoms, with no surface and no hydrogen of their own. A learned potential cooled each from a melt, at 30 K/ps from 1,900 to 700 K, at no pressure. Most compositions were cooled more slowly, but those like this one then tend to crystallise. 2 more of this film's cells were dropped for beginning to crystallise. r²SCAN relaxed the cells to zero pressure, though a cube keeps a shear stress of about 1 GPa, and aged them: it put a vacancy (neutral, and +2) or a proton at each O, or a hydride beside each metal atom, relaxed, undid that and relaxed again, and kept any form that was over 0.04 eV lower with no O–O or metal–metal bond. A wider search can still find lower ones. A sputtered or ALD film isn't made so, and its structure may differ.", "known_errors": "Against PySCF's r²SCAN with all electrons in 11 small molecules, the gradients at In, Ga and Zn were on average 10 to 12% too small with the usual potentials, and 2 to 4% with semicore ones, which free the next s and p shells. With either they were about 4% too small at O, and 3% too large at H. In four cells of amorphous InGaZnO₄, semicore potentials raised In's by 10%, Ga's by 9% and Zn's by 4%. No value here is corrected for that. In five defects' cells with the usual potentials, a cutoff of 600 eV or four k-points moved an element's in r²SCAN by under 1% on average. No larger cell was tried, and no second code has repeated a film.", "lab_check": "Against seven measured couplings of Zn, Ga and O in crystalline oxides and hydroxides, r²SCAN's median miss was 20%, which misses our bar of 15%, LAK's 20% and HSE06's 18%. r²SCAN's were 20 to 26% too small at three Ga, 43% at the one Zn, and up to 17% too large at three O. With semicore potentials, which we tried afterwards, its median miss was 18%. We found none at In or H, or in a film.", "series": "Quadrupole couplings: single H atoms in oxygen vacancies in amorphous In–Zn oxide (In:Zn = 1:5)", "cell": {"name": "cell 4, site 115", "atoms_with_no_defect": "In12 Zn60 O78", "side_Å": 12.29, "film's_density_g/cm³": 5.92}, "charge": "+1", "hydrogen_is": "H on metal", "metals_about_the_vacant_site_in_the_perfect_film": "Zn4", "atoms_within_4_Å_of_the_defect_or_described_below,_by_their_numbers_in_this_cell,_xyz_in_Å": "the vacant site: -0.06 -0.24 0.30; H 149: 0.00 0.00 0.00; Zn 53: -0.57 1.61 -0.12; Zn 44: 0.48 -0.95 -1.37; Zn 71: 1.66 -0.09 1.48; Zn 68: -1.38 -1.52 1.31; O 138: 0.60 -1.58 1.98; O 134: -0.44 1.89 -2.03; O 119: -1.73 -0.17 2.70; O 131: 2.17 -0.11 -1.97; O 101: 0.85 -2.81 -0.82; O 114: -2.47 -1.94 -0.32; Zn 55: 1.39 1.63 -2.26; O 104: -2.29 2.09 0.59; O 135: 3.00 0.86 0.68; O 136: 0.33 3.04 0.98; O 72: -0.84 -1.49 -2.73; O 97: 1.32 0.90 3.23; In 0: -0.09 -0.62 3.88; In 5: -2.84 -0.92 -2.17; Zn 35: -0.17 -4.01 0.30; Zn 49: 0.38 2.56 2.91; Zn 56: -2.89 1.42 2.32; Zn 50: 3.83 -0.11 -0.73", "nuclei": [{"nucleus": "²H of atom 149", "is": "an H on metal", "neighbours_(and_how_many_O_each_metal_has)": "Zn at 1.71 Å (3 O), Zn at 1.73 Å (3 O), Zn at 2.23 Å (3 O); nearest O at 2.60 and 2.81 Å", "C_Q_MHz": {"r²SCAN": 0.047, "LAK": 0.047, "HSE06": 0.049}, "η": {"r²SCAN": 0.5, "LAK": 0.52, "HSE06": 0.48}}, {"nucleus": "¹⁷O of atom 138", "is": "the most changed O within 4 Å", "neighbours_(and_how_many_O_each_metal_has)": "Zn at 1.90 Å (3 O), Zn at 2.02 Å (4 O), Zn at 2.09 Å (4 O), In at 2.24 Å (5 O)", "from_the_defect_Å": 2.25, "in_the_perfect_film": "Zn at 1.95 Å (4 O), Zn at 1.98 Å (4 O), Zn at 2.09 Å (5 O), In at 2.21 Å (5 O)", "moved_from_there_Å": 1.16, "in_the_perfect_film_in_r²SCAN": {"C_Q_MHz": 2.78, "η": 0.22}, "C_Q_MHz": {"r²SCAN": 2.23, "LAK": 2.12, "HSE06": 2.21}, "η": {"r²SCAN": 0.85, "LAK": 0.92, "HSE06": 0.84}}, {"nucleus": "⁶⁷Zn of atom 53", "is": "the nearest metal to an H on metal", "neighbours": "O at 1.93, 1.94 and 2.02 Å; H at 1.71 Å; nearest metal Zn at 2.73 Å", "from_the_defect_Å": 1.71, "in_the_perfect_film": "O at 1.93, 1.94, 1.97 and 2.06 Å; nearest metal Zn at 2.71 Å", "moved_from_there_Å": 0.11, "in_the_perfect_film_in_r²SCAN": {"C_Q_MHz": 16.8, "η": 0.68}, "C_Q_MHz": {"r²SCAN": -15.9, "LAK": -16.0, "HSE06": -16.5}, "η": {"r²SCAN": 0.2, "LAK": 0.18, "HSE06": 0.2}}], "other_atoms_within_4_Å": {"columns": "the atom (and its neighbours), its distance from the defect in Å, C_Q in MHz in the perfect film in r²SCAN, the same here in r²SCAN, LAK and HSE06, and η here in r²SCAN", "rows": ["Zn 44 (3 O and 1 H, was 4 O) 1.73 14.1 -10.2 -10.3 -10.6 0.46", "Zn 71 (3 O and 1 H, was 4 O) 2.09 23.6 -43.3 -43.5 -46.1 0.94", "Zn 68 (4 O) 2.10 46.8 19.5 19.9 19.9 0.86", "O 134 (Zn3) 2.81 4.28 4.52 4.22 4.72 0.41", "O 119 (InZn3) 2.92 3.15 2.84 2.76 2.98 0.11", "O 131 (Zn4) 2.93 -1.51 1.17 1.09 1.25 0.71", "O 101 (Zn4) 2.95 2.69 2.27 2.16 2.32 0.67", "O 114 (In2Zn2) 3.02 2.32 2.54 2.47 2.65 0.65", "Zn 55 (3 O, was 4 O) 3.11 25.0 56.8 57.9 57.6 0.15", "O 104 (Zn4) 3.16 -2.07 -2.09 -1.98 -2.20 0.33", "O 135 (Zn3, was Zn4) 3.20 0.92 4.53 4.18 4.69 0.32", "O 136 (Zn4) 3.22 -1.64 1.36 1.24 1.39 0.84", "O 72 (In2Zn2) 3.22 2.73 2.79 2.63 2.90 0.34", "O 97 (In2Zn2) 3.43 1.20 1.43 1.37 1.55 0.83", "In 0 (5 O) 3.60 -153 -154 -153 -163 0.28", "In 5 (5 O) 3.69 263 237 234 252 0.63", "Zn 35 (3 O) 3.77 52.4 51.1 52.0 51.9 0.44", "Zn 49 (4 O) 3.86 16.1 14.7 14.9 14.8 0.45", "Zn 56 (5 O) 3.86 6.2 10.3 10.6 10.7 0.72", "Zn 50 (4 O) 3.90 -20.1 -23.6 -23.8 -24.9 0.12"]}, "run_times": ["r²SCAN ground state, with core levels and field gradients, in VASP, 2 runs (150 atoms): 480 to 481 s each on 16 vCPUs (AMD EPYC, Intel Xeon).", "LAK ground state, with core levels and field gradients, in VASP (150 atoms): 348 s on 16 vCPUs (AMD EPYC).", "HSE06 ground state, with core levels and field gradients, in VASP (150 atoms): 2,918 s on 16 vCPUs (AMD EPYC)."]}